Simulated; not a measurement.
{"formula": "Cu2MnGaS4", "space_group": "I-42m", "property": "lattice thermal conductivity", "of": {"temperature_K": 600}, "method": {"name": "the phonons' Boltzmann equation with three-phonon, four-phonon and isotope scattering but none by electrons or spins, and wave-like tunnelling between branches, on forces from r²SCAN", "program": "The DFT code, phono3py 4.13 and FourPhonon 1.3, with our own scripts for the force constants", "known_error": "In our tests near 300 K, some in PBEsol, crystals that were too anharmonic for this method or had imaginary modes came out at 0.3 to 4 times the measured value."}, "notes": ["The crystal is taken as perfectly ordered, and any mixing of its elements on one kind of site, as in a solid solution, would usually lower the conductivity, and greatly if their masses differ widely.", "The supercells' electrons are smeared by 0.2 eV, which weakens any anomaly that comes from the Fermi surface.", "Wavevectors q are in the reciprocal axes of the conventional cell.", "The remaining notes are on the crystal's structure and ground state.", "Without a U, r²SCAN can turn an insulating sulfide or selenide with moments into a metal, as r²SCAN did GaV₄S₈ in our tests, though most such metals had no gap in HSE06 either.", "r²SCAN can give a metal moments that are too large, or that the real one lacks, and can choose the wrong order."], "caution": "Some of these results are doubtful; see the notes after them.", "structure": {"cell": {"a": 5.346, "c": 10.558}, "sites": [["Cu", "4d", 0, 0.5, 0.25], ["Mn", "2a", 0, 0, 0], ["Ga", "2b", 0, 0, 0.5], ["S", "8i", 0.2438, 0.2438, 0.3714]], "relaxed_in": "r²SCAN", "starting_structure": "a calculated one from the Alexandria database"}, "values": {"conductivity_W_per_m_K": null}, "ground_state": {"method": "r²SCAN", "program": "dft", "energy_above_hull_meV_per_atom": 8, "magnetic_order": "ferromagnetic"}, "notes_on_the_results": {"notes": ["The conductivity isn't settled, since in displacements as large as thermal motion's at 600 K the cubic forces are 31.7% of the harmonic ones, and we trust force constants of the lattice at rest only up to 30%. Its phonons' widths are on average 5.0% of their frequencies. The fitted force constants give no imaginary phonon.", "The solution itself came to 5.07 W/(m K), as a mean over directions. That and the figures below may be far off, and count as no values. In our tests, crystals that were too anharmonic mostly came out at 0.4 to 0.9 times their measured conductivities, but CuI at 4 times. The force constants were fitted to the forces in 140 randomly displaced supercells, without the long-range forces of Born charges, which need a gap.", "By direction, the solution came to 5.04 W/(m K) in the plane of a and b, and 5.13 along c.", "The forces are those of the ferromagnetic state that was calculated, at 0 K. Heat that the spins carry is left out, and so is their scattering of phonons. That scattering would lower the lattice's part, above all where the spins are disordered. In r²SCAN the crystal has no gap, or one of under 0.1 eV. Heat that electrons carry, which is most of a good metal's, is left out, and so is their scattering of phonons. In our test, InAs, InSb and black phosphorus, whose calculated gaps are under 0.1 eV, came within 13% of their measured conductivities. Cu, TiC and θ-TaN came within 15% of the lattice's part in published calculations that have that scattering, but W was 4 times as high. Al was about 2 to 3.5 times as high as published even without it. TiN, HfN, TaC and NbC, which were checked for their high values, were 4 to 9 times as high as published lattice parts.", "The heat capacity is 2.14 MJ/(m³ K). In displacements as large as classical thermal motion's, the cubic forces are 32% of the harmonic ones. The strongest bonds set that figure, which says little of a loosely held atom. Over all the modes, most of which carry little heat, the phonons' widths are on average 5.0% of their frequencies. Four-phonon collisions make 29% of the scattering of those that carry the heat.", "Half of the heat is carried by phonons below 44 cm⁻¹, and nine tenths below 79, in a spectrum that reaches 351 and whose widest gap runs from 196 to 259. Half is carried by free paths of over 61 nm, in modes that hold 0.68% of the heat capacity. Half is carried by phonons that are faster than 2.6 km/s, and half by those that live longer than 23 ps. These medians follow whichever modes still carry the heat, so more scattering can raise them.", "By frequency, in steps of 20 cm⁻¹ from zero, the shares of the heat are 10, 30, 35, 14, 3 and 2%, with 5% above 120. By branch, counted from the lowest at each wavevector, the first 6 carry 33, 32, 26, 1, 1 and 1%, and the other 18 together 7%.", "These are the 8 modes with the largest shares of the heat on this mesh of 1,210 wavevectors, each with its number of equivalent wavevectors, its frequency, speed and lifetime, and their joint share: branch 3 at q = (1/11, 0, 0), ×4, 28 cm⁻¹, 4.8 km/s, 68 ps, 5.2%; branch 3 at q = (1/11, 0, 1/5), ×8, 44 cm⁻¹, 5.0 km/s, 32 ps, 5.0%; branch 3 at q = (0, 0, 1/5), ×2, 31 cm⁻¹, 4.8 km/s, 68 ps, 3.0%; branch 2 at q = (1/11, 0, 0), ×4, 17 cm⁻¹, 2.9 km/s, 110 ps, 2.9%; branch 3 at q = (1/11, 1/11, 1/5), ×8, 55 cm⁻¹, 5.0 km/s, 21 ps, 2.9%; branch 2 at q = (1/11, 0, 1/5), ×8, 25 cm⁻¹, 2.8 km/s, 53 ps, 2.6%; branch 3 at q = (1/11, 1/11, 0), ×4, 43 cm⁻¹, 5.1 km/s, 33 ps, 2.5%; branch 1 at q = (1/11, 0, 0), ×4, 16 cm⁻¹, 2.9 km/s, 80 ps, 2.2%. The modes nearest Γ also stand for the longer waves that the mesh misses, so their shares, and those of the lowest frequencies, depend on the mesh. The four-phonon rates are sampled at random, so the lifetime and share of a mode that is scattered mostly that way can be far off.", "It would be 43% higher without four-phonon scattering, the same with one isotope of each element, and the same by relaxation times, which treat every collision as resisting the flow. Tunnelling between modes gives 4% of it, or 0.21 W/(m K), which is left out of the shares of the heat above. Our own correction for the longest sound waves, which phono3py's mesh samples poorly, gives 13% of the conductivity. In grains of 100 nm, whose walls scatter every phonon, it is 2.97 W/(m K), or 59% as much. That includes 0.21 W/(m K) of tunnelling, which was calculated again with the walls' scattering added to the modes' widths. Of the heat in those grains, tunnelling aside, half is carried below 53 cm⁻¹ and nine tenths below 108, and the lowest three branches carry 84%. Tunnelling isn't calculated again for the mean values without four-phonon scattering and with one isotope of each element, but is held at 0.21 W/(m K).", "By the fitted force constants, the lowest optical mode at Γ is 89 cm⁻¹, moving the atoms mostly perpendicular to c, with 42% of its kinetic energy on Cu, 27% on Mn and 21% on S; and the lowest mode of the waves that double the cell, at q = (1/2, 0, 1/2), is 62 cm⁻¹, with 46% of its kinetic energy on Cu, 26% on S and 26% on Ga. A mode can be low because its atoms are heavy, so these shares needn't show which atom is held most loosely.", "At 600 K its phonons are strongly damped. Heat then also shifts their frequencies, which is left out, and can change the value by a third or more.", "A separate calculation of its harmonic spectrum, by frozen waves, found no imaginary mode at its own wavevectors.", "The remaining notes are on the crystal's structure and ground state.", "The Mn ions lie on a symmetry axis and, by a rough count from the net moment, may have their d level partly filled. Uniform strains that split it led to no clearly lower state, but no run started from a Jahn–Teller distortion that alternates from ion to ion. So r²SCAN could have missed a gap that needs such a distortion, or an order of the orbitals or charges."]}, "run_times": {"this_property": ["Drawing of randomly displaced supercells: 1 s on 4 vCPUs (Intel Xeon).", "r²SCAN single point, 144 runs (spin-polarised): from 17 s (24 atoms, 32 k-points) to 87 s (40 atoms, 72 k-points) on 16 vCPUs (AMD EPYC), summing to 84 min.", "phono3py and FourPhonon, phonon Boltzmann transport with three-phonon scattering and randomly sampled four-phonon processes, after a fit of force constants to given forces (8 atoms, 1,210 three-phonon q-points): 3.4 min on 16 vCPUs (AMD EPYC).", "Together these used 23 vCPU-hours."]}}